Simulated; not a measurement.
{"formula": "Ag14SnGe", "space_group": "Amm2", "property": "relaxed structure and formation energy", "method": {"name": "r²SCAN", "program": "dft", "known_error": "On alloys and other crystals with few anions or none in our tests, it missed measured formation enthalpies by 0.05 eV per atom and volumes by 1.5% on average. Its competing phases and elements may have used any of our builds. Put on one zero, their energies agreed within 0.13 meV per atom in nine of ten, but about one magnetic run in fifty ended in another state."}, "notes": ["A learned potential took the relaxation's first steps, and DFT finished it. No distortion of lower symmetry was looked for, except any that an order of spins or orbitals brings, so the crystal may be unstable against one.", "The values with spin–orbit coupling rest on a further run, with no atom moved. All the others leave it out.", "The hull is built from a list of measured and predicted phases of these elements, in the same method. Most of those were relaxed by a learned potential and then loosely by DFT, which in a few left the potential's cell as it was.", "In our tests the cohesive energies of 22 transition metals missed by 0.4 eV per atom on average, and a compound carries its elements' errors in proportion.", "The states at the Fermi level are averaged over about 0.1 eV.", "A label such as Ag1 counts that element's sites, in the structure's order.", "The formation energy is relative to fcc Ag, grey Sn and diamond Ge.", "Our list of phases has no other structure of this formula, so none was compared.", "r²SCAN puts grey tin, the reference for Sn, about 0.1 eV per atom too far below white tin, the metal (against the real difference in Mehl et al., arXiv:2010.07168). So a metal's formation energy can be about 0.1 eV too high for each Sn atom, as our fit to measured intermetallics also finds, with a wide scatter. That changes its energy above the hull only where elemental Sn is a competing phase."], "values": {"formation_energy_eV_per_atom": 0.051, "energy_above_hull_meV_per_atom": 51, "cohesive_energy_eV_per_atom": 2.91, "band_gap_eV": 0.0, "states_at_fermi_level_per_eV_per_atom": 0.26, "unenhanced_sommerfeld_coefficient_mJ_per_K2_per_mol_of_atoms": 0.61, "density_g_per_cm3": 9.95, "volume_Å3_per_atom": 17.75, "magnetic_order": "none", "formation_energy_with_spin_orbit_eV_per_atom": 0.052, "band_gap_with_spin_orbit_eV": 0.0, "states_at_fermi_level_with_spin_orbit_per_eV_per_atom": 0.26, "dimensions_of_bonding": 3, "is_polar": true, "nearest_neighbours_Å": {"Ag–Ag": 2.88, "Ag–Ge": 2.89, "Ag–Sn": 2.92}, "neighbours": {"Ag1, Ag2 and Ag5": "12 Ag at 2.88 to 2.95 Å [anticuboctahedron]", "Ag3": "11 Ag at 2.88 to 2.96 Å and 1 Sn at 2.94 Å [cuboctahedron]", "Ag4": "1 Ge at 2.89 Å and 11 Ag at 2.91 to 2.94 Å [cuboctahedron]", "Ag6": "8 Ag at 2.92 to 2.96 Å, 2 Sn at 2.92 and 2.94 Å and 2 Ge at 2.93 Å [anticuboctahedron]", "Ag7": "10 Ag at 2.88 to 2.96 Å, 1 Ge at 2.97 Å and 1 Sn at 2.98 Å [cuboctahedron]", "Sn": "10 Ag (2 at 2.92, 4 at 2.94 and 4 at 2.98 Å) and 2 Ge at 2.94 Å [anticuboctahedron]", "Ge": "10 Ag (2 at 2.89, 4 at 2.93 and 4 at 2.97 Å) and 2 Sn at 2.94 Å [anticuboctahedron]"}, "lowest_mixture_of_other_formulas": [{"formula": "Ag", "share_of_atoms": 0.875}, {"formula": "Ge", "share_of_atoms": 0.062}, {"formula": "Sn", "share_of_atoms": 0.062}], "energy_above_that_mixture_meV_per_atom": 51}, "structure": {"cell": {"a": 9.523, "b": 5.884, "c": 10.137}, "sites": [["Ag", "2a", 0, 0, 0], ["Ag", "2a", 0, 0, 0.5004], ["Ag", "4c", 0.2456, 0, 0.1662], ["Ag", "4c", 0.2495, 0, 0.6674], ["Ag", "4d", 0, 0.2491, 0.7494], ["Ag", "4e", 0.5, 0.2485, 0.0798], ["Ag", "8f", 0.2454, 0.2481, 0.9181], ["Sn", "2b", 0.5, 0, 0.3309], ["Ge", "2b", 0.5, 0, 0.8289]], "relaxed_in": "r²SCAN", "before_relaxation": {"source": "a calculated one from the Alexandria database", "space_group": "Amm2", "cell": {"a": 9.547, "b": 5.971, "c": 10.29}, "sites": [["Ag", "2a", 0, 0, 0], ["Ag", "2a", 0, 0, 0.5003], ["Ag", "4c", 0.2466, 0, 0.1668], ["Ag", "4c", 0.2499, 0, 0.6681], ["Ag", "4d", 0, 0.2489, 0.7496], ["Ag", "4e", 0.5, 0.248, 0.0819], ["Ag", "8f", 0.2463, 0.2478, 0.9185], ["Sn", "2b", 0.5, 0, 0.3332], ["Ge", "2b", 0.5, 0, 0.83]]}}, "notes_on_the_results": {"notes": ["No lower state came from starting with parallel spins."]}, "run_times": {"relaxation_and_ground_state": ["The learned potential PET-MAD, first guess at the structure, which DFT may not use (16 atoms): 14 s on 4 vCPUs (AMD EPYC).", "r²SCAN single point, 2 runs (16 atoms): 34 s (32 k-points, spin-polarised) and 62 s (120 k-points, light settings) on 4 vCPUs (Intel Xeon).", "r²SCAN single point, 3 runs (16 atoms): from 23 s (120 k-points, spin-polarised, light settings) to 76 s (864 k-points) on 16 vCPUs (Intel Xeon), summing to 2.1 min.", "r²SCAN relaxation, 2 runs (16 atoms, 5 steps): 30 s (144 k-points) and 81 s (864 k-points) on 16 vCPUs (Intel Xeon).", "r²SCAN single point with band energies (16 atoms, 180 k-points, bands at 178 k-points): 50 s on 16 vCPUs (Intel Xeon).", "r²SCAN single point with density of states (16 atoms, 75 k-points, 600-point k-mesh for the density of states): 31 s on 16 vCPUs (Intel Xeon).", "r²SCAN+SOC single point with density of states (16 atoms, 75 k-points, 600-point k-mesh for the density of states): 2.5 min on 16 vCPUs (Intel Xeon).", "Together these used 2.2 vCPU-hours."]}}